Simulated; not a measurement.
{"formula": "K3Ta2AsSe11", "space_group": "Cc", "property": "relaxed structure and ground state", "method": {"name": "optB86b-vdW", "program": "VASP 6.6.1", "in_general": "The crystal is relaxed with density functional theory in VASP, a plane-wave PAW code, using optB86b-vdW, a nonlocal van der Waals functional, with spin. DFT starts from a learned potential's guess (PET-MAD or PET-OMat) where that lies near the starting structure, and from the starting structure too where the guess goes far. A few collinear magnetic orders are tried wherever a moment survives, and the relaxation keeps the starting symmetry unless such an order lowers it. All this is at 0 K, for perfectly ordered crystals, without zero-point energy, spin–orbit coupling or a Hubbard U. VASP gives the energies, forces and stresses, and our own optimiser moves the atoms and the cell, with the stress corrected for the finite cutoff."}, "structure": {"cell": {"a": 14.869, "b": 12.897, "c": 9.895, "beta": 99.97}, "sites": [["K", "4a", 0, 0.0697, 0], ["K", "4a", 0.1175, 0.4175, 0.7539], ["K", "4a", 0.2436, 0.0731, 0.6573], ["Ta", "4a", 0.2001, 0.2278, 0.2684], ["Ta", "4a", 0.3826, 0.2943, 0.0804], ["As", "4a", 0.4634, 0.1547, 0.8052], ["Se", "4a", 0.038, 0.1705, 0.6663], ["Se", "4a", 0.0858, 0.3141, 0.0727], ["Se", "4a", 0.1185, 0.3485, 0.4267], ["Se", "4a", 0.1265, 0.0752, 0.3274], ["Se", "4a", 0.2047, 0.2029, 0.005], ["Se", "4a", 0.2972, 0.4685, 0.0227], ["Se", "4a", 0.3079, 0.4054, 0.2522], ["Se", "4a", 0.3327, 0.247, 0.481], ["Se", "4a", 0.3699, 0.1539, 0.2851], ["Se", "4a", 0.3928, 0.3222, 0.8198], ["Se", "4a", 0.3901, 0.0945, 0.0002]], "relaxed_in": "optB86b-vdW", "starting_structure": "a measured one from the Crystallography Open Database", "before_relaxation": {"space_group": "Cc", "cell": {"a": 14.924, "b": 12.938, "c": 9.943, "beta": 100.32}, "sites": [["K", "4a", 0, 0.0675, 0], ["K", "4a", 0.1196, 0.4193, 0.7515], ["K", "4a", 0.2468, 0.0768, 0.6657], ["Ta", "4a", 0.2014, 0.2274, 0.272], ["Ta", "4a", 0.3861, 0.2904, 0.0871], ["As", "4a", 0.4651, 0.1494, 0.818], ["Se", "4a", 0.0383, 0.1704, 0.6733], ["Se", "4a", 0.0902, 0.3098, 0.0718], ["Se", "4a", 0.1208, 0.3481, 0.4265], ["Se", "4a", 0.1297, 0.0765, 0.3289], ["Se", "4a", 0.2062, 0.2015, 0.0126], ["Se", "4a", 0.3006, 0.4625, 0.0241], ["Se", "4a", 0.3089, 0.4046, 0.2488], ["Se", "4a", 0.3337, 0.2471, 0.4821], ["Se", "4a", 0.3703, 0.1554, 0.2944], ["Se", "4a", 0.3952, 0.3136, 0.828], ["Se", "4a", 0.4006, 0.0925, 0.0125]]}}, "values": {"volume_Å3_per_atom": 27.48, "density_g_per_cm3": 5.06, "formation_energy_eV_per_atom": -0.735, "band_gap_eV": 1.07, "least_direct_gap_eV": 1.14, "magnetic_order": "none"}, "measured": ["Measured at an unlisted temperature: a = 14.924 Å, b = 12.938 Å, c = 9.943 Å and β = 100.32° (Do and Kanatzidis, Journal of Alloys and Compounds 381, 41, 2004; COD 1536479). The relaxed volume is 1.1% smaller. In the measured cell, the relaxed fractional coordinates put every atom within 0.14 Å of its measured place. One Se atom's nearest Se in the measured crystal lies at 2.38 Å, and in the relaxed one those two lie 2.46 Å apart. Either the calculation or the measurement may be at fault, since published coordinates are often much less sure than the cell."], "notes_on_the_results": {"notes": ["Relaxed K₃Ta₂AsSe₁₁: space group Cc, 34 atoms in the primitive cell, 27.48 Å³ per atom, 5.06 g/cm³", "Neighbours: K1 has 11 Se at 3.33 to 4.03 Å [1 more Se at 4.42 Å]. K2 has 10 Se at 3.36 to 3.89 Å and 1 As at 3.91 Å [1 more Se at 4.08 Å]. K3 has 10 Se at 3.25 to 4.07 Å and 1 As at 3.50 Å [2 more Se at 4.45 to 4.54 Å]. Ta1 and Ta2 have 7 Se at 2.36 to 2.87 Å [distorted TaSe₇ pentagonal bipyramid]. As has 3 Se (1 at 2.41, 1 at 2.42 and 1 at 2.50 Å) and 2 K at 3.50 and 3.91 Å. Se1 and Se4 have 1 Ta at 2.36 to 2.37 Å and 4 K at 3.25 to 3.68 Å. Se2 has 1 Se at 2.46 Å, 1 Ta at 2.59 Å (Se–Se–Ta 63°) and 3 K (1 at 3.43, 1 at 3.53 and 1 at 3.89 Å). Se3 has 1 As at 2.41 Å, 1 Ta at 2.65 Å (As–Se–Ta 101°) and 2 K at 3.36 and 3.47 Å. Se5 has 1 Se at 2.46 Å, 2 Ta at 2.64 and 2.87 Å and 4 K at 3.49 to 3.96 Å. Se6 and Se8 have 1 Se at 2.39 to 2.42 Å, 1 Ta at 2.60 to 2.63 Å (Se–Se–Ta 63 to 64°) and 2 K at 3.26 to 3.49 Å. Se7 has 1 Se at 2.39 Å, 2 Ta at 2.61 and 2.82 Å and 2 K at 3.44 and 3.64 Å. Se9 has 2 Se at 2.42 and 2.99 Å, 2 Ta at 2.68 and 2.75 Å and 2 K at 3.59 and 3.86 Å. Se10 has 1 As at 2.42 Å, 1 Ta at 2.63 Å (As–Se–Ta 92°) and 3 K (1 at 3.86, 1 at 4.03 and 1 at 4.07 Å). Se11 has 1 As at 2.50 Å, 1 Ta at 2.70 Å, 1 Se at 2.99 Å and 3 K (1 at 3.61, 1 at 3.71 and 1 at 3.85 Å). The shortest Ta–Ta distance is 3.65 Å.", "Formation energy: −0.735 eV per atom, from bcc K (space group Im-3m), bcc Ta (space group Im-3m), grey As (space group R-3m) and trigonal Se (space group P3_121).", "Magnetism: no moments survive from a start with parallel spins.", "Band gap (optB86b-vdW): 1.07 eV, indirect, from a point near k = (0, 0.6, 0) to a point near k = (0.82, 0, −0.58). The least direct gap is 1.14 eV, at a point near k = (0.76, 0.02, 0.39). Here k is in the reciprocal axes of the conventional cell."]}, "run_times": {"this_calculation": ["The learned potential PET-MAD, first guess at the structure, which DFT may not use (34 atoms): 11 s on 4 vCPUs (Intel Xeon).", "VASP, optB86b-vdW single point, 2 runs (34 atoms): 3.7 min (24 k-points) and 9.0 min (9 k-points, spin-polarised, light settings) on 32 vCPUs (AMD EPYC).", "The learned potential PET-OMat, finite-difference Hessian to precondition DFT's relaxation (34 atoms): 13 s on 4 vCPUs (Intel Xeon).", "VASP, optB86b-vdW relaxation (34 atoms, 9 k-points, 6 steps): 11 min on 32 vCPUs (AMD EPYC).", "VASP, optB86b-vdW single point with band energies (34 atoms, 12 k-points, bands at 168 k-points): 23 min on 32 vCPUs (AMD EPYC).", "Together these used 25 vCPU-hours."]}}